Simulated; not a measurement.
{"formula": "Ba3Bi2TeO9", "space_group": "P-3c1", "property": "the gap and the moments in HISS, a hybrid with two range separations", "method": {"name": "a middle-range hybrid, starting from the crystal as relaxed in r²SCAN", "program": "dft", "run_in": "HISS", "in_general": "HISS has exact exchange only at middle range (Lucero et al., 2012). Spin–orbit coupling and zero-point motion are left out. Allowing for those, in our tests it usually beat HSE06 in main-group semiconductors above 1.5 eV (tetrahedral ones mostly within 0.3), copper and silver halides, and wide-gap ionic crystals, though there it stays too narrow. Narrower gaps were too wide, and transition-metal oxides' by up to 3 eV. The DFT code gives the levels and the moments, and our own scripts find the band edges among them.", "caveats": ["Spin–orbit coupling, which is left out, may narrow this gap. In our tests on 266 insulators with bismuth, pooled over methods from PBE and r²SCAN to hybrids and G₀W₀, it took 0.45 eV off the gap in the median, and up to 1.7.", "The authors of HISS fitted its three parameters partly to the band gaps of a small set of solids, and this crystal may have been among them."]}, "notes": ["The DFT code calculated the crystal as relaxed in r²SCAN, with no atom moved, in HISS, which has exact exchange only at middle range, on PBE: at most 36%, where two electrons are 0.8 Å apart, and none where they meet or are far apart."], "structure": {"cell": {"a": 6.212, "c": 14.819}, "sites": [["Ba", "2a", 0, 0, 0.25], ["Ba", "4d", "1/3", "2/3", 0.081], ["Bi", "4d", "1/3", "2/3", 0.3324], ["Te", "2b", 0, 0, 0], ["O", "6f", 0.4459, 0, 0.25], ["O", "12g", 0.0759, 0.2857, 0.9248]], "relaxed_in": "r²SCAN", "starting_structure": "a measured one from the Crystallography Open Database"}, "values": {"band_gap_by_HISS_in_eV": 3.53, "excess_of_the_least_direct_gap_over_the_band_gap_by_HISS_in_eV": 0.15}, "notes_on_the_results": {"notes": ["Band gap (HISS): 3.53 eV, indirect, from a point near k = (0.01, 0.25, 0.11) to Γ. At their nearest, the two edges' k-points lie 0.30 Å⁻¹ apart. The least direct gap is 3.68 eV, at Γ. Spin–orbit coupling, which is left out, may narrow this gap. In our tests on 266 insulators with bismuth, pooled over methods from PBE and r²SCAN to hybrids and G₀W₀, it took 0.45 eV off the gap in the median, and up to 1.7. r²SCAN's own gap is 2.61 eV, and its least direct gap is 2.74 eV. Here k is in the reciprocal axes of the conventional cell."]}, "run_times": {"this_calculation": ["HISS single point with band energies (30 atoms, 36 k-points, bands at 6 k-points): 8.5 min on 16 vCPUs (Intel Xeon)."]}}